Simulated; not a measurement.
{"formula": "Cs", "space_group": "Im-3m", "property": "the elastic constants, and the bulk, shear and Young's moduli", "method": {"name": "small strains, starting from the crystal as relaxed in rVV10", "program": "VASP 6.6.1", "run_in": "rVV10", "as_run": ["VASP strained the relaxed crystal, in rVV10."], "by_quantity": ["elastic constant C₁₁, elastic constant C₁₂, elastic constant C₁₃, elastic constant C₃₃, elastic constant C₄₄, elastic constant C₆₆: rVV10; from a calculation that gave no moduli"], "in_general": "The cell is strained slightly along each independent direction, its atoms are relaxed, and the elastic constants are read from the stresses, in the ground state's own method and magnetic order. The moduli are Hill's means for a dense polycrystal at 0 K. They say how a perfect crystal gives at first, and nothing of when it yields or breaks. Our DFT code, VASP or ABINIT gives the forces and stresses, and our own scripts fit the constants to them. Outside our DFT code they also relax the atoms, and they correct VASP's stress for its cutoff."}, "notes": ["VASP strained the relaxed crystal, in rVV10."], "caution": "Some of these results are doubtful; see the notes after them.", "values": {"bulk_modulus_in_GPa": null, "shear_modulus_in_GPa": null, "Young's_modulus_in_GPa": null}, "structure": {"cell": {"a": 5.853}, "sites": [["Cs", "2a", 0, 0, 0]], "relaxed_in": "rVV10", "starting_structure": "a measured one from the Crystallography Open Database"}, "notes_on_the_results": {"notes": ["Elastic constants in GPa (atoms relaxed under strains of about 2%): C₁₁ = 2.7, C₁₂ = 2.4, C₄₄ = 1.7.", "Hill's mean would give a bulk modulus of 2.5 GPa and a shear modulus of 0.7 GPa. Those may be far off, and don't count as results, since a strain in the proportions ε₁ = ε₂ = −0.5, ε₃ = 1 costs too little to tell whether the crystal is mechanically stable."]}, "run_times": {"this_calculation": ["The learned potential PET-OMat, finite-difference Hessian to precondition DFT's relaxation, 2 runs (1 atom): 1 s each on 4 vCPUs (AMD EPYC).", "VASP, rVV10 relaxation in a fixed cell for the elastic constants, 2 runs (1 atom, 16×16×16 k-mesh, 1 step): 71 to 94 s each on 16 vCPUs (AMD EPYC).", "Together these used 44 vCPU-minutes."]}}